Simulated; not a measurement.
{"formula": "NbPt5Zn", "space_group": "P4/mmm", "property": "electric field gradients and quadrupole couplings", "method": {"name": "r²SCAN", "program": "dft", "known_error": "These runs use's own PAW data, which differ from the ground state's."}, "notes": ["The gradients are for atoms at rest. Vzz is the tensor's principal value of largest size. A coupling is the size of eQVzz/h, for the isotope's tabulated quadrupole moment Q (Stone, IAEA, INDC(NDS)-0833, 2021). A site's number counts its element's sites in the structure's order.", "Spin–orbit coupling is left out, which can move the gradients at and beside Pt. In our tests it moved some heavy elements' by next to nothing, and Bi's in Bi₂Se₃ by over half."], "caution": "Some of these results are doubtful; see the notes after them.", "structure": {"cell": {"a": 3.972, "c": 7.069}, "sites": [["Nb", "1a", 0, 0, 0], ["Pt", "1c", 0.5, 0.5, 0], ["Pt", "4i", 0, 0.5, 0.2723], ["Zn", "1d", 0.5, 0.5, 0.5]], "relaxed_in": "r²SCAN", "starting_structure": "a calculated one from the Alexandria database"}, "values": {"sites": {"Nb": {"Vzz_1e21_V_per_m2": -2.82, "asymmetry": 0.0, "isotope": "93Nb", "quadrupole_coupling_size_MHz": 21.8, "highest_NQR_line_MHz": 3.63}, "Pt1": {"Vzz_1e21_V_per_m2": -14.7, "asymmetry": 0.0, "Vzz_axis": "along c"}, "Pt2": {"Vzz_1e21_V_per_m2": -12.4, "asymmetry": 0.4, "Vzz_axis": "at right angles to c"}, "Zn": {"Vzz_1e21_V_per_m2": -0.33, "asymmetry": 0.0, "isotope": "67Zn", "quadrupole_coupling_size_MHz": 0.965, "highest_NQR_line_MHz": 0.29}}}, "ground_state": {"method": "r²SCAN", "program": "dft", "energy_above_hull_meV_per_atom": 57, "magnetic_order": "none"}, "notes_on_the_results": {"notes": ["By Löwdin's projections in the DFT code, Pt1's d orbitals hold 8.98 electrons, and dxy + dx²−y² − (dxz + dyz)/2 − dz² is −0.06, with z along the axis of Vzz; Pt2's d orbitals hold 9.03 electrons, and dxy + dx²−y² − (dxz + dyz)/2 − dz² is 0.00, with z along the axis of Vzz. These counts move charge from anions to cations, so they compare only between sites with like neighbours, and to about 0.03 electron. A positive imbalance makes Vzz more positive, but uneven p orbitals, which aren't counted, often outweigh it.", "The gradient at Pt1 and Pt2 is what is left of large parts that cancel.", "At Nb and Zn, a coarser mesh of k-points may change the gradient by up to a quarter, or by 0.04 × 10²¹ V/m² where it is small.", "We haven't compared a gradient at Pt1 and Pt2 with measurement, so the known error doesn't cover it."]}, "run_times": {"this_property": ["r²SCAN single point with electric field gradients (7 atoms, 3,584 k-points): 3.5 min on 4 vCPUs (Intel Xeon).", "r²SCAN single point with electric field gradients on a coarser k-mesh as a check (7 atoms, 1,690 k-points): 53 s on 4 vCPUs (Intel Xeon).", "r²SCAN single point (7 atoms, 810 k-points): 17 s on 4 vCPUs (AMD EPYC).", "Together these used 19 vCPU-minutes."]}}